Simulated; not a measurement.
{"formula": "CaPd5Au7", "space_group": "Imm2", "property": "Mössbauer parameters", "of": {"nucleus": "197Au"}, "method": {"name": "r²SCAN", "program": "dft", "known_error": "Those of linear gold(I) were 11 to 38% too small, and those of square-planar gold(III) up to 1.9 mm/s off, most of all where the measured one is near zero."}, "notes": ["Spin–orbit coupling is left out, which can move the gradients at and beside Au. In our tests it moved some heavy elements' by next to nothing, and Bi's in Bi₂Se₃ by over half."], "structure": {"cell": {"a": 5.461, "b": 9.243, "c": 9.211}, "sites": [["Ca", "2a", 0, 0, 0], ["Pd", "2b", 0, 0.5, 0.267], ["Pd", "8e", 0.2503, 0.2495, 0.7489], ["Au", "2a", 0, 0, 0.3401], ["Au", "2a", 0, 0, 0.6676], ["Au", "2b", 0, 0.5, 0.7221], ["Au", "4d", 0, 0.2904, 0.4974], ["Au", "4d", 0, 0.3422, 0]], "relaxed_in": "r²SCAN", "starting_structure": "a calculated one from the Alexandria database"}, "values": {"sites": {"Au1": {"isomer_shift_mm_per_s": null, "quadrupole_splitting_mm_per_s": 1.63, "Vzz_1e21_V_per_m2": 14.3, "asymmetry": 0.66, "Vzz_axis": "along c (along its bonds to Au and Ca)"}, "Au2": {"isomer_shift_mm_per_s": null, "quadrupole_splitting_mm_per_s": 1.68, "Vzz_1e21_V_per_m2": 15.7, "asymmetry": 0.28, "Vzz_axis": "along c (along its bonds to Au and Ca)"}, "Au3": {"isomer_shift_mm_per_s": null, "quadrupole_splitting_mm_per_s": -1.78, "Vzz_1e21_V_per_m2": -16.8, "asymmetry": 0.07, "Vzz_axis": "along b"}, "Au4": {"isomer_shift_mm_per_s": null, "quadrupole_splitting_mm_per_s": -1.93, "Vzz_1e21_V_per_m2": -18.0, "asymmetry": 0.24, "Vzz_axis": "along c"}, "Au5": {"isomer_shift_mm_per_s": null, "quadrupole_splitting_mm_per_s": -1.5, "Vzz_1e21_V_per_m2": -13.3, "asymmetry": 0.61, "Vzz_axis": "at 38° to its shortest bond (to Pd)"}}}, "ground_state": {"method": "r²SCAN", "program": "dft", "energy_above_hull_meV_per_atom": 44, "magnetic_order": "none"}, "notes_on_the_results": {"notes": ["The parameters are for atoms at rest. Velocities are for the γ ray of 77.3 keV. The splitting has the sign of eQVzz, for the ground level's tabulated quadrupole moment Q of +547 mb (Stone, IAEA, INDC(NDS)-0833, 2021). A site's number counts its element's sites in the structure's order.", "At Au1 the isomer shift comes out as +0.22 mm/s.", "At Au2 the isomer shift comes out as +0.83 mm/s.", "At Au3 the isomer shift comes out as +1.31 mm/s.", "At Au4 the isomer shift comes out as +1.47 mm/s.", "At Au5 the isomer shift comes out as +0.39 mm/s.", "By Löwdin's projections in the DFT code, Au2's d orbitals hold 9.75 electrons, and dxy + dx²−y² − (dxz + dyz)/2 − dz² is −0.04, with z along the axis of Vzz; Au3's d orbitals hold 9.73 electrons, and dxy + dx²−y² − (dxz + dyz)/2 − dz² is +0.04, with z along the axis of Vzz; Au4's d orbitals hold 9.74 electrons, and dxy + dx²−y² − (dxz + dyz)/2 − dz² is +0.04, with z along the axis of Vzz. These counts move charge from anions to cations, so they compare only between sites with like neighbours, and to about 0.03 electron. A positive imbalance makes Vzz more positive, but uneven p orbitals, which aren't counted, often outweigh it.", "The isomer shift is against a source in Pt, from the density at the nucleus by a straight line that is fitted to the measured shifts of 12 sites. It misses those by nearly a fifth of their range, so the shift isn't given as a value."]}, "run_times": {"this_property": ["r²SCAN single point with electric field gradients (13 atoms, 864 k-points): 5.0 min on 4 vCPUs (Intel Xeon).", "r²SCAN single point with electric field gradients on a coarser k-mesh as a check (13 atoms, 384 k-points): 2.0 min on 4 vCPUs (Intel Xeon).", "r²SCAN single point (13 atoms, 384 k-points): 55 s on 16 vCPUs (Intel Xeon).", "Together these used 43 vCPU-minutes."]}}